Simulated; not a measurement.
{"material": "PtSe₂ on ZrS₂, parallel", "series": ["One layer on ZrS₂, parallel, on a common lattice: the upper layer changes", "PtSe₂ on one layer, parallel, on a common lattice: the lower layer changes"], "method": "Plane-wave PAW DFT in VASP, with static nuclei and a dipole correction, for a free-standing stack. It's relaxed in r²SCAN+rVV10 at 400 eV and 12×12 k-points, and again in each of rev-vdW-DF2, optB86b-vdW and LDA, on that method's own lattice. The layers are strained to one lattice, at which their tensions cancel, so there is no moiré. HSE06-D3(BJ) gives single points on the r²SCAN+rVV10 structures, at 350 eV and 9×9 k-points. Levels are generalised Kohn–Sham ones, on the mesh and the lines of symmetry, or for HSE06 on its mesh and at the main method's edges and valleys. Spin–orbit coupling is left out unless it's named, and starts with spin were tried in r²SCAN+rVV10. Each layer's type of structure is assumed, and it may never have been made in that form. The whole upper layer is shifted along the cell's long diagonal, and at each shift only its mean place in the plane is held. Each stacking keeps its symmetry, which in the hollows is threefold. Barriers and stresses are read from a Fourier series through those energies and slopes. Real bilayers switch by moving their walls, so the barrier gives no coercive field. The FFT grids are set by hand, so that compared runs share them, and VASP warns wherever one is under its accurate size.", "definitions": "In the eclipsed stacking the facing anions lie over each other, and the hollow ones are a third and two thirds of the cell's long diagonal from it. A stacking's letters are its planes' sites from the bottom, with capitals for the anions and a space between layers. Two layers are parallel if the sites run the same way from the first plane of each to its second. The binding energy is against the layers alone on the same lattice, per area of one interface, and a spacing is between the facing planes of atoms. The potential's step is the electrostatic potential in the vacuum above less that below, and so is positive where the dipole points up. An electron's vacuum level is that much higher below than above. The polarisation is the dipole per area, which is ε₀ times the step. The moved electrons are those that cross the middle of a gap as the layers are put together.", "known_errors": ["Against measurements, r²SCAN+rVV10's mean absolute error, as a share of their mean, is 16% for the steps of BN's and four dichalcogenides' parallel stacks of 2 to 6 layers (chiefly Wang et al., arXiv:2108.07659, and Cao et al., arXiv:2407.20303; 14 values, mostly too low; 18% in changes between like cases, with 13 of 16 the right way; mark met); 2.8% for a BN bilayer's steps up to 1.7 GPa (arXiv:2609.30491; 5 values, mostly too high; 13% in changes between like cases, with 10 of 10 the right way; mark met); 6% for the splittings at K between the layers of WSe₂ (2 values; 36% in changes between like cases, with 1 of 1 the right way; mark met); 7% for bilayers' shear modes (10 values, mostly too low; 29% in changes between like cases, with 4 of 4 the right way; mark met); 6% for their breathing modes (7 values, mostly too low; 48% in changes between like cases, with 5 of 5 the right way; mark met); 51% for a shear wall's width in WS₂ (Weston et al., arXiv:1911.12664, who don't define it; 1 value, too high; mark missed); 0.3% for hexagonal layers' lattice constants, against their bulk crystals' (11 values, mostly too high; 2.2% in changes between like cases, with 53 of 53 the right way; mark met); 1.6% for the distances between layers' middles, against their bulk crystals' (13 values, mostly too high; 3.4% in changes between like cases, with 67 of 67 the right way; mark met). The marks are our own, and were set beforehand.", "Barriers and binding energies weren't checked against measurements. In an early sample of these bilayers, the bridge's energy differs from the RPA's by 6% (40 cases, and 30% at worst) in r²SCAN+rVV10, and by 77% (40 cases, mostly above, and 124% at worst) in HSE06-D3(BJ). Neither the RPA nor HSE06-D3(BJ) has its own spacings, on which that energy depends steeply.", "The LDA has no long-range dispersion. Its binding energies in an early sample of bilayers differ from r²SCAN+rVV10's by 34% (144 cases, mostly below, and 50% at worst).", "In an early sample, Quantum ESPRESSO differs from VASP by 7% (47 cases, mostly below, and at worst −9.9 against +1.9 mV) in the step, and 11% (56 cases, mostly below, and 18% at worst) in the bridge's energy. Each such percentage is the sum of the differences' sizes over the sum of the values'. A later case can differ by more than the sample's worst.", "A Janus layer's own step differs between the codes through Quantum ESPRESSO's potentials, which were made for PBE. In one MoSSe layer its step is 11% under VASP's with PseudoDojo's and 5% over with SG15's, while harder potentials move VASP's by under 2%.", "Band edges and gaps weren't checked against measurements. These methods' gaps, HSE06's included, are usually under a free layer's quasiparticle gap."], "layers_from_the_bottom": [{"layer": "ZrS₂", "structure": "octahedral (T)", "r²SCAN+rVV10": {"own_lattice_constant_A": 3.677, "strain_percent": 0.15, "size_of_its_own_step_V": 0.0}}, {"layer": "PtSe₂", "structure": "octahedral (T)", "r²SCAN+rVV10": {"own_lattice_constant_A": 3.687, "strain_percent": -0.14, "size_of_its_own_step_V": 0.0}}], "symmetry": "The two hollow stackings aren't related by symmetry, so they can differ in energy, and their dipoles needn't be opposite.", "lattice_constant_A": {"r²SCAN+rVV10": 3.682, "rev-vdW-DF2": 3.686, "optB86b-vdW": 3.682, "LDA": 3.643}, "binding_energy_in_the_lower_hollow_meV_per_A2": {"r²SCAN+rVV10": 18.28, "LDA": 14.57}, "stackings": {"first hollow": {"sites": "AbC AbC", "spacing_A": {"r²SCAN+rVV10": 3.002, "rev-vdW-DF2": 2.879, "optB86b-vdW": 2.886, "LDA": 2.704}, "potential's_step_mV": {"r²SCAN+rVV10": 8.4, "rev-vdW-DF2": 28.2, "optB86b-vdW": 39.2, "LDA": 29.2, "HSE06-D3(BJ)": -38.1}, "upward_force_left_on_the_upper_layer_eV_per_A_per_cell": {"HSE06-D3(BJ)": -0.134}, "electrons_moved_up_1e12_per_cm2": {"r²SCAN+rVV10": [-0.27]}, "shear_mode_of_rigid_layers_per_cm": {"r²SCAN+rVV10": 18.9, "rev-vdW-DF2": 20.6, "optB86b-vdW": 20.4, "LDA": 23.6}, "breathing_mode_of_rigid_layers_per_cm": {"r²SCAN+rVV10": 32.1, "rev-vdW-DF2": 33.9, "optB86b-vdW": 33.7, "LDA": 38.2}, "gap_eV": {"r²SCAN+rVV10": 0.656, "LDA": 0.21, "HSE06": 0.957}, "valence_and_conduction_edges_against_the_vacuum_above_eV": {"r²SCAN+rVV10": [-5.938, -5.283], "LDA": [-5.711, -5.501], "HSE06": [-6.091, -5.135]}, "their_places": {"r²SCAN+rVV10": ["0.17 of the way from Γ to K, with 9% and 91% on the layers from the bottom", "M, with 99% and 1% on the layers from the bottom"], "rev-vdW-DF2 with spin–orbit coupling": ["0.17 of the way from Γ to K, with 6% and 94% on the layers from the bottom", "M, with 98% and 2% on the layers from the bottom"], "HSE06": ["Γ, with 0% and 100% on the layers from the bottom", "M, with 99% and 1% on the layers from the bottom"]}}, "second hollow": {"sites": "AbC BcA", "energy_over_the_first_hollow_meV_per_cell": {"r²SCAN+rVV10": 16.05, "optB86b-vdW": 24.43, "LDA": 36.88, "HSE06-D3(BJ)": 32.83}, "spacing_A": {"r²SCAN+rVV10": 3.135, "rev-vdW-DF2": 3.046, "optB86b-vdW": 3.048, "LDA": 2.912}, "potential's_step_mV": {"r²SCAN+rVV10": 59.1, "rev-vdW-DF2": 92.0, "optB86b-vdW": 95.5, "LDA": 135.0, "HSE06-D3(BJ)": 27.4}, "upward_force_left_on_the_upper_layer_eV_per_A_per_cell": {"HSE06-D3(BJ)": -0.126}, "electrons_moved_up_1e12_per_cm2": {"r²SCAN+rVV10": [-1.71]}, "shear_mode_of_rigid_layers_per_cm": {"r²SCAN+rVV10": 13.9, "rev-vdW-DF2": 13.5, "optB86b-vdW": 13.6, "LDA": 13.4}, "breathing_mode_of_rigid_layers_per_cm": {"r²SCAN+rVV10": 31.7, "rev-vdW-DF2": 32.4, "optB86b-vdW": 32.4, "LDA": 34.1}, "gap_eV": {"r²SCAN+rVV10": 0.724, "rev-vdW-DF2": 0.438, "optB86b-vdW": 0.429, "LDA": 0.403, "HSE06": 1.019}, "valence_and_conduction_edges_against_the_vacuum_above_eV": {"r²SCAN+rVV10": [-5.947, -5.223], "rev-vdW-DF2": [-5.804, -5.366], "optB86b-vdW": [-5.756, -5.326], "LDA": [-5.78, -5.376], "HSE06": [-6.079, -5.06]}, "their_places": {"r²SCAN+rVV10": ["0.10 of the way from Γ to K, with 0% and 100% on the layers from the bottom", "M, with 99% and 1% on the layers from the bottom"], "rev-vdW-DF2 with spin–orbit coupling": ["Γ, with 0% and 100% on the layers from the bottom", "M, with 99% and 1% on the layers from the bottom"], "HSE06": ["Γ, with 0% and 100% on the layers from the bottom", "M, with 99% and 1% on the layers from the bottom"]}}, "bridge": {"sites": "midway between the hollows", "energy_over_the_first_hollow_meV_per_cell": {"r²SCAN+rVV10": 24.25, "LDA": 38.62, "HSE06-D3(BJ)": 44.46}, "spacing_A": {"r²SCAN+rVV10": 3.179, "LDA": 2.929}, "potential's_step_mV": {"r²SCAN+rVV10": 57.1, "LDA": 129.6, "HSE06-D3(BJ)": 15.8}, "upward_force_left_on_the_upper_layer_eV_per_A_per_cell": {"HSE06-D3(BJ)": -0.123}}, "eclipsed": {"sites": "AbC CaB", "energy_over_the_first_hollow_meV_per_cell": {"r²SCAN+rVV10": 84.09, "optB86b-vdW": 91.08, "LDA": 93.67, "HSE06-D3(BJ)": 147.35}, "spacing_A": {"r²SCAN+rVV10": 3.673, "rev-vdW-DF2": 3.566, "optB86b-vdW": 3.566, "LDA": 3.459}, "potential's_step_mV": {"r²SCAN+rVV10": 126.1, "rev-vdW-DF2": 173.1, "optB86b-vdW": 176.4, "LDA": 238.5, "HSE06-D3(BJ)": 82.3}, "upward_force_left_on_the_upper_layer_eV_per_A_per_cell": {"HSE06-D3(BJ)": -0.103}}}, "sliding_between_the_hollows": {"change_in_the_step_from_the_first_to_the_second_mV": {"r²SCAN+rVV10": 50.7, "rev-vdW-DF2": 63.8, "optB86b-vdW": 56.4, "LDA": 105.8, "HSE06-D3(BJ)": 65.5}, "half_the_change_in_polarisation_pC_per_m": {"r²SCAN+rVV10": 0.224, "rev-vdW-DF2": 0.282, "optB86b-vdW": 0.25, "LDA": 0.469, "HSE06-D3(BJ)": 0.29}, "methods_agree_on_that_change's_sign": "yes", "methods_agree_on_the_lower_hollow": "yes", "barrier_from_the_lower_hollow_meV_per_cell": {"r²SCAN+rVV10": 24.87, "LDA": 41.78}, "barrier_from_the_lower_hollow_meV_per_A2": {"r²SCAN+rVV10": 2.118, "LDA": 3.636}, "barrier_from_the_higher_hollow_meV_per_cell": {"r²SCAN+rVV10": 8.82, "LDA": 4.9}, "largest_shear_stress_out_of_the_lower_hollow_MPa": {"r²SCAN+rVV10": 459.0, "optB86b-vdW": 546.0, "LDA": 734.0}}, "r²SCAN+rVV10_along_the_long_diagonal": {"shift_from_the_eclipsed_stacking_A": [0.0, 1.063, 2.126, 2.657, 3.189, 3.72, 4.252, 5.315], "energy_meV_per_cell": [84.09, 54.87, 0.0, 12.57, 24.25, 22.02, 16.05, 56.5], "spacing_A": [3.673, 3.403, 3.002, 3.084, 3.179, 3.173, 3.135, 3.423], "potential's_step_mV": [126.1, 102.7, 8.4, 34.4, 57.1, 61.7, 59.1, 102.2]}, "r²SCAN+rVV10_structure_in_the_first_hollow": {"cell_A": [[3.1888, -1.841, 0.0], [3.1888, 1.841, 0.0], [0.0, 0.0, 23.0]], "fractional_positions": {"S": "0.0000 0.0000 0.3143; 0.6667 0.6667 0.4397", "Zr": "0.3333 0.3333 0.3769", "Se": "0.0000 0.0000 0.5702; 0.6667 0.6667 0.6857", "Pt": "0.3333 0.3333 0.6278"}}, "run_times": ["r²SCAN+rVV10 relaxation in VASP, 15 runs (3 to 6 atoms): 41 to 506 s each on 8 vCPUs (AMD EPYC, Intel Xeon).", "r²SCAN+rVV10 relaxation in VASP, 6 runs (6 atoms): 368 to 617 s each on 16 vCPUs (AMD EPYC, Intel Xeon).", "r²SCAN+rVV10 single point and bands in VASP, 2 runs (6 atoms): 135 to 268 s each on 16 vCPUs (AMD EPYC).", "r²SCAN+rVV10 single points in VASP, 2 runs (6 atoms): 641 to 781 s each on 8 vCPUs (AMD EPYC, Intel Xeon).", "rev-vdW-DF2 relaxation in VASP, 18 runs (3 to 6 atoms): 27 to 578 s each on 8 vCPUs (AMD EPYC, Intel Xeon).", "rev-vdW-DF2 single point and bands in VASP, 2 runs (6 atoms): 180 to 197 s each on 8 vCPUs (AMD EPYC, Intel Xeon).", "rev-vdW-DF2 single point and bands with spin–orbit coupling in VASP, 2 runs (6 atoms): 278 to 466 s each on 16 vCPUs (AMD EPYC, Intel Xeon).", "rev-vdW-DF2 single points in VASP, 2 runs (6 atoms): 356 to 359 s each on 8 vCPUs (AMD EPYC, Intel Xeon).", "optB86b-vdW relaxation in VASP, 18 runs (3 to 6 atoms): 21 to 803 s each on 8 vCPUs (AMD EPYC, Intel Xeon).", "optB86b-vdW single point and bands in VASP, 2 runs (6 atoms): 115 to 117 s each on 8 vCPUs (AMD EPYC).", "optB86b-vdW single points in VASP, 2 runs (6 atoms): 317 to 340 s each on 8 vCPUs (AMD EPYC).", "LDA relaxation in VASP, 18 runs (3 to 6 atoms): 13 to 700 s each on 8 vCPUs (AMD EPYC, Intel Xeon).", "LDA single point and bands in VASP, 2 runs (6 atoms): 84 to 158 s each on 8 vCPUs (AMD EPYC).", "LDA single points in VASP, 2 runs (6 atoms): 253 to 276 s each on 8 vCPUs (AMD EPYC).", "HSE06-D3(BJ) single point in VASP, 4 runs (6 atoms): 1,163 to 1,545 s each on 32 vCPUs (AMD EPYC).", "r²SCAN+rVV10 single points with spin in VASP, 2 runs (6 atoms): 370 to 1,070 s each on 8 vCPUs (Intel Xeon).", "r²SCAN+rVV10 single points of the layers, together and alone, in VASP, 2 runs (6 atoms): 169 to 203 s each on 8 vCPUs (AMD EPYC, Intel Xeon)."]}